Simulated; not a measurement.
{"formula": "NaCuCl2", "space_group": "Pnma", "property": "effective masses", "method": {"name": "r²SCAN without spin–orbit coupling or phonons, as the bare bands' conductivity masses, averaged over each edge's carriers at 300 K", "program": "The DFT code and BoltzTraP2 26.3.1", "known_error": "We have no test on bands as narrow as its holes', whose masses depend strongly on the functional, and whose real carriers often hop as small polarons, while in our tests the electrons' masses of 12 semiconductors were 8% off HSE06's."}, "notes": ["A carrier's mass is the harmonic mean over directions.", "The distance to the next band is the least at one k-point, among the states within 0.1 eV of the edge.", "Coordinates of k are in the reciprocal axes of the conventional cell.", "The remaining notes are on the crystal's structure and ground state.", "r²SCAN binds monovalent Cu in halides too weakly against divalent Cu and the metal, by 0.3 to 0.5 eV for each Cu atom in our tests against measurement. So it makes the real CuCl, CuBr and CuI unstable, and halides with less Cu too stable.", "r²SCAN puts Cu's and Ag's filled d levels too high, so such a compound's gap is typically 1 to 2 eV too narrow, and can close."], "caution": "The crystal's structure or ground state is in some doubt; see the notes after the results.", "values": {"electron_mass_mₑ": 0.58, "electron_masses_by_direction_mₑ": {"along c": 0.48, "along a": 0.58, "along b": 0.74}, "electron_density_of_states_mass_mₑ": 0.59, "effective_density_of_conduction_states_at_300_K_per_cm3": 1.1e+19, "conduction_bottom_at": "Γ", "distance_to_the_next_conduction_band_eV": 0.57, "hole_mass_mₑ": 4.7, "hole_masses_by_direction_mₑ": {"along a": 2.7, "along c": 6.5, "along b": 8.7}, "hole_density_of_states_mass_mₑ": 8.3, "effective_density_of_valence_states_at_300_K_per_cm3": 6e+20, "valence_top_at": "near k = (0, 0.2, 0)", "distance_to_the_next_valence_band_eV": 0.0}, "structure": {"cell": {"a": 14.01, "b": 4.017, "c": 6.471}, "sites": [["Na", "4c", 0.132, 0.25, 0.0181], ["Cu", "4c", 0.3879, 0.25, 0.0189], ["Cl", "4c", 0.2916, 0.25, 0.2723], ["Cl", "4c", 0.4654, 0.25, 0.737]], "relaxed_in": "r²SCAN", "starting_structure": "a calculated one from the Alexandria database"}, "ground_state": {"method": "r²SCAN", "program": "dft", "energy_above_hull_meV_per_atom": 51, "magnetic_order": "none"}, "notes_on_the_results": {"notes": ["The remaining notes are on the crystal's structure and ground state.", "The crystal's relaxation moved far from the starting structure."]}, "run_times": {"this_property": ["r²SCAN single point with band energies, 6 runs (16 atoms, 24 k-points): from 10 s (bands at 42 k-points) to 47 s (bands at 320 k-points) on 16 vCPUs (Intel Xeon), summing to 2.9 min.", "r²SCAN single point with band energies (16 atoms, 24 k-points, bands at 1 k-point): 24 s on 4 vCPUs (Intel Xeon).", "BoltzTraP2, band interpolation and Boltzmann transport (16 atoms, 12 bands, 573 irreducible k-points): 21 s on 4 vCPUs (AMD EPYC).", "Together these used 50 vCPU-minutes."]}}